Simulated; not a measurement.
{"series": "Responses to fields and strains: Wurtzites with 1 anion vacancy and 1 cation vacancy, in a cell of 48 formula units, stress-free", "what_changes": "the host", "about": "These values are gathered from the members' own records, and the series may have further members that aren't given here. A pair of members is compared in the methods that have both. The methods disagree on it if two put it in opposite orders, each by more than any stated margin, and it's otherwise too close to tell if one is within that margin. Signs are counted likewise. A percentage is null where the mean size is within the margin. Agreement between methods doesn't show that they're right.", "quantities": [{"quantity": "the wurtzite phase's static permittivity along c", "methods_and_checks": [{"for": ["AlN", "Al0.75Sc0.25N", "Al0.67Sc0.33N", "Al0.83Sc0.17N"], "about": "DFT, for one domain at 0 K, from structures that the learned potential PET-MAD proposed. Each functional has its own relaxations. Against measurements, the static permittivity of stress-free cells in r²SCAN+rVV10 had errors of −35 to +15% (9 values) in AlN and its alloys."}, {"for": ["GaN", "Ga0.75Sc0.25N"], "about": "DFT, for one domain at 0 K, from structures that the learned potential PET-MAD proposed. Each functional has its own relaxations. Against measurements, the static permittivity of stress-free cells in r²SCAN+rVV10 had errors of +0 to +1% (2 values) in GaN."}], "members": [{"member": "AlN", "r²SCAN+rVV10": 10.12, "r²SCAN": 10.06, "PBEsol": 10.66, "LDA": 10.35, "HSE06": 9.82}, {"member": "GaN", "note": "Its own record lists a doubt. In PBEsol and LDA the wurtzite phase's gap is under 0.6 eV, where a functional's error in the gap can weigh heavily on the responses.", "r²SCAN+rVV10": 10.95, "r²SCAN": 11.02, "PBEsol": 11.73, "LDA": 11.26, "HSE06": 10.63}, {"member": "Al0.75Sc0.25N", "r²SCAN+rVV10": 13.13, "r²SCAN": 13.12, "PBEsol": 14.07, "LDA": 13.86, "HSE06": 12.89}, {"member": "Al0.67Sc0.33N", "r²SCAN+rVV10": 14.02, "r²SCAN": 13.95, "PBEsol": 15.25, "LDA": 15.15, "HSE06": 13.77}, {"member": "Al0.83Sc0.17N", "r²SCAN+rVV10": 11.48, "r²SCAN": 11.44, "PBEsol": 12.29, "LDA": 12.06, "HSE06": 11.26}, {"member": "Ga0.75Sc0.25N", "r²SCAN+rVV10": 12.71, "r²SCAN": 12.71, "PBEsol": 13.42, "LDA": 13.06, "HSE06": 12.14}], "agreement": {"margin": 0.05, "all methods": {"on_each_member's_sign": {"agree": 6, "disagree": 0}, "on_each_pair's_order": {"agree": 15, "disagree": 0}}, "r²SCAN against r²SCAN+rVV10": {"on_each_member's_sign": {"agree": 6, "disagree": 0}, "on_each_pair's_order": {"agree": 15, "disagree": 0}, "mean_difference": -0.0183, "mean_absolute_difference_as_percent_of_the_mean_size": 0.3, "mean_absolute_difference_in_changes_between_members_as_percent_of_their_mean_size": 3.3}, "PBEsol against r²SCAN+rVV10": {"on_each_member's_sign": {"agree": 6, "disagree": 0}, "on_each_pair's_order": {"agree": 15, "disagree": 0}, "mean_difference": 0.835, "mean_absolute_difference_as_percent_of_the_mean_size": 6.9, "mean_absolute_difference_in_changes_between_members_as_percent_of_their_mean_size": 15.3}, "LDA against r²SCAN+rVV10": {"on_each_member's_sign": {"agree": 6, "disagree": 0}, "on_each_pair's_order": {"agree": 15, "disagree": 0}, "mean_difference": 0.555, "mean_absolute_difference_as_percent_of_the_mean_size": 4.6, "mean_absolute_difference_in_changes_between_members_as_percent_of_their_mean_size": 22.0}, "HSE06 against r²SCAN+rVV10": {"on_each_member's_sign": {"agree": 6, "disagree": 0}, "on_each_pair's_order": {"agree": 15, "disagree": 0}, "mean_difference": -0.317, "mean_absolute_difference_as_percent_of_the_mean_size": 2.6, "mean_absolute_difference_in_changes_between_members_as_percent_of_their_mean_size": 7.5}}}, {"quantity": "the wurtzite phase's e33, in C/m²", "methods_and_checks": [{"for": ["AlN", "Al0.75Sc0.25N", "Al0.67Sc0.33N", "Al0.83Sc0.17N"], "about": "DFT, for one domain at 0 K, from structures that the learned potential PET-MAD proposed. Each functional has its own relaxations. Against measurements, the constants e of stress-free cells in r²SCAN+rVV10 had errors of −13 to +24% (14 values) in AlN and its alloys."}, {"for": ["GaN", "Ga0.75Sc0.25N"], "about": "DFT, for one domain at 0 K, from structures that the learned potential PET-MAD proposed. Each functional has its own relaxations. This quantity wasn't checked against measurements in GaN."}], "members": [{"member": "AlN", "r²SCAN+rVV10": 1.57, "r²SCAN": 1.51, "PBEsol": 1.62, "LDA": 1.68, "HSE06": 1.56}, {"member": "GaN", "note": "Its own record lists a doubt. In PBEsol and LDA the wurtzite phase's gap is under 0.6 eV, where a functional's error in the gap can weigh heavily on the responses.", "r²SCAN+rVV10": 0.76, "r²SCAN": 0.7, "PBEsol": 0.71, "LDA": 0.77, "HSE06": 0.76}, {"member": "Al0.75Sc0.25N", "r²SCAN+rVV10": 2.47, "r²SCAN": 2.4, "PBEsol": 2.62, "LDA": 2.75, "HSE06": 2.49}, {"member": "Al0.67Sc0.33N", "r²SCAN+rVV10": 2.62, "r²SCAN": 2.51, "PBEsol": 2.86, "LDA": 3.06, "HSE06": 2.63}, {"member": "Al0.83Sc0.17N", "r²SCAN+rVV10": 2.07, "r²SCAN": 1.99, "PBEsol": 2.17, "LDA": 2.28, "HSE06": 2.07}, {"member": "Ga0.75Sc0.25N", "r²SCAN+rVV10": 1.4, "r²SCAN": 1.32, "PBEsol": 1.36, "LDA": 1.45, "HSE06": 1.34}], "agreement": {"margin": 0.015, "all methods": {"on_each_member's_sign": {"agree": 6, "disagree": 0}, "on_each_pair's_order": {"agree": 15, "disagree": 0}}, "r²SCAN against r²SCAN+rVV10": {"on_each_member's_sign": {"agree": 6, "disagree": 0}, "on_each_pair's_order": {"agree": 15, "disagree": 0}, "mean_difference": -0.0767, "mean_absolute_difference_as_percent_of_the_mean_size": 4.2, "mean_absolute_difference_in_changes_between_members_as_percent_of_their_mean_size": 2.5}, "PBEsol against r²SCAN+rVV10": {"on_each_member's_sign": {"agree": 6, "disagree": 0}, "on_each_pair's_order": {"agree": 15, "disagree": 0}, "mean_difference": 0.075, "mean_absolute_difference_as_percent_of_the_mean_size": 5.8, "mean_absolute_difference_in_changes_between_members_as_percent_of_their_mean_size": 15.9}, "LDA against r²SCAN+rVV10": {"on_each_member's_sign": {"agree": 6, "disagree": 0}, "on_each_pair's_order": {"agree": 15, "disagree": 0}, "mean_difference": 0.183, "mean_absolute_difference_as_percent_of_the_mean_size": 10.1, "mean_absolute_difference_in_changes_between_members_as_percent_of_their_mean_size": 22.6}, "HSE06 against r²SCAN+rVV10": {"on_each_member's_sign": {"agree": 6, "disagree": 0}, "on_each_pair's_order": {"agree": 15, "disagree": 0}, "mean_difference": -0.00667, "mean_absolute_difference_as_percent_of_the_mean_size": 0.9, "mean_absolute_difference_in_changes_between_members_as_percent_of_their_mean_size": 3.5}}}, {"quantity": "the wurtzite phase's d33 with its plane clamped, in pm/V", "methods_and_checks": [{"for": ["AlN", "Al0.75Sc0.25N", "Al0.67Sc0.33N", "Al0.83Sc0.17N"], "about": "DFT, for one domain at 0 K, from structures that the learned potential PET-MAD proposed. Each functional has its own relaxations. Against measurements, the constants d of stress-free cells in r²SCAN+rVV10 had errors of −22 to +28% (9 values) in AlN and its alloys."}, {"for": ["GaN", "Ga0.75Sc0.25N"], "about": "DFT, for one domain at 0 K, from structures that the learned potential PET-MAD proposed. Each functional has its own relaxations. This quantity wasn't checked against measurements in GaN."}], "members": [{"member": "AlN", "r²SCAN+rVV10": 4.6, "r²SCAN": 4.43, "PBEsol": 5.2, "LDA": 5.15, "HSE06": 4.59}, {"member": "GaN", "note": "Its own record lists a doubt. In PBEsol and LDA the wurtzite phase's gap is under 0.6 eV, where a functional's error in the gap can weigh heavily on the responses.", "r²SCAN+rVV10": 2.09, "r²SCAN": 1.96, "PBEsol": 2.08, "LDA": 2.09, "HSE06": 2.09}, {"member": "Al0.75Sc0.25N", "r²SCAN+rVV10": 11.8, "r²SCAN": 11.34, "PBEsol": 14.22, "LDA": 14.62, "HSE06": 12.04}, {"member": "Al0.67Sc0.33N", "r²SCAN+rVV10": 14.46, "r²SCAN": 13.49, "PBEsol": 18.36, "LDA": 19.69, "HSE06": 14.61}, {"member": "Al0.83Sc0.17N", "r²SCAN+rVV10": 8.36, "r²SCAN": 7.92, "PBEsol": 9.72, "LDA": 9.95, "HSE06": 8.41}, {"member": "Ga0.75Sc0.25N", "r²SCAN+rVV10": 5.53, "r²SCAN": 5.2, "PBEsol": 5.69, "LDA": 5.74, "HSE06": 5.23}], "agreement": {"margin": 0.05, "all methods": {"on_each_member's_sign": {"agree": 6, "disagree": 0}, "on_each_pair's_order": {"agree": 15, "disagree": 0}}, "r²SCAN against r²SCAN+rVV10": {"on_each_member's_sign": {"agree": 6, "disagree": 0}, "on_each_pair's_order": {"agree": 15, "disagree": 0}, "mean_difference": -0.417, "mean_absolute_difference_as_percent_of_the_mean_size": 5.3, "mean_absolute_difference_in_changes_between_members_as_percent_of_their_mean_size": 6.0}, "PBEsol against r²SCAN+rVV10": {"on_each_member's_sign": {"agree": 6, "disagree": 0}, "on_each_pair's_order": {"agree": 15, "disagree": 0}, "mean_difference": 1.41, "mean_absolute_difference_as_percent_of_the_mean_size": 18.0, "mean_absolute_difference_in_changes_between_members_as_percent_of_their_mean_size": 31.4}, "LDA against r²SCAN+rVV10": {"on_each_member's_sign": {"agree": 6, "disagree": 0}, "on_each_pair's_order": {"agree": 15, "disagree": 0}, "mean_difference": 1.73, "mean_absolute_difference_as_percent_of_the_mean_size": 22.2, "mean_absolute_difference_in_changes_between_members_as_percent_of_their_mean_size": 40.6}, "HSE06 against r²SCAN+rVV10": {"on_each_member's_sign": {"agree": 6, "disagree": 0}, "on_each_pair's_order": {"agree": 15, "disagree": 0}, "mean_difference": 0.0217, "mean_absolute_difference_as_percent_of_the_mean_size": 1.6, "mean_absolute_difference_in_changes_between_members_as_percent_of_their_mean_size": 3.7}}}, {"quantity": "the wurtzite phase's thickness coupling kt², in %", "methods_and_checks": [{"for": ["AlN", "Al0.75Sc0.25N", "Al0.67Sc0.33N", "Al0.83Sc0.17N"], "about": "DFT, for one domain at 0 K, from structures that the learned potential PET-MAD proposed. Each functional has its own relaxations. Against measurements, the coupling of stress-free cells in r²SCAN+rVV10 had errors of −4 to +94% (7 values) in AlN and its alloys."}, {"for": ["GaN", "Ga0.75Sc0.25N"], "about": "DFT, for one domain at 0 K, from structures that the learned potential PET-MAD proposed. Each functional has its own relaxations. This quantity wasn't checked against measurements in GaN."}], "members": [{"member": "AlN", "r²SCAN+rVV10": 7.5, "r²SCAN": 7.0, "PBEsol": 8.2, "LDA": 8.6, "HSE06": 7.6}, {"member": "GaN", "note": "Its own record lists a doubt. In PBEsol and LDA the wurtzite phase's gap is under 0.6 eV, where a functional's error in the gap can weigh heavily on the responses.", "r²SCAN+rVV10": 1.6, "r²SCAN": 1.4, "PBEsol": 1.4, "LDA": 1.6, "HSE06": 1.7}, {"member": "Al0.75Sc0.25N", "r²SCAN+rVV10": 20.0, "r²SCAN": 19.0, "PBEsol": 23.0, "LDA": 24.7, "HSE06": 20.8}, {"member": "Al0.67Sc0.33N", "r²SCAN+rVV10": 23.4, "r²SCAN": 21.5, "PBEsol": 28.0, "LDA": 31.0, "HSE06": 24.0}, {"member": "Al0.83Sc0.17N", "r²SCAN+rVV10": 14.6, "r²SCAN": 13.4, "PBEsol": 16.2, "LDA": 17.5, "HSE06": 14.9}, {"member": "Ga0.75Sc0.25N", "r²SCAN+rVV10": 6.4, "r²SCAN": 5.7, "PBEsol": 6.1, "LDA": 6.7, "HSE06": 6.1}], "agreement": {"margin": 0.15, "all methods": {"on_each_member's_sign": {"agree": 6, "disagree": 0}, "on_each_pair's_order": {"agree": 15, "disagree": 0}}, "r²SCAN against r²SCAN+rVV10": {"on_each_member's_sign": {"agree": 6, "disagree": 0}, "on_each_pair's_order": {"agree": 15, "disagree": 0}, "mean_difference": -0.917, "mean_absolute_difference_as_percent_of_the_mean_size": 7.5, "mean_absolute_difference_in_changes_between_members_as_percent_of_their_mean_size": 6.9}, "PBEsol against r²SCAN+rVV10": {"on_each_member's_sign": {"agree": 6, "disagree": 0}, "on_each_pair's_order": {"agree": 15, "disagree": 0}, "mean_difference": 1.57, "mean_absolute_difference_as_percent_of_the_mean_size": 14.1, "mean_absolute_difference_in_changes_between_members_as_percent_of_their_mean_size": 22.3}, "LDA against r²SCAN+rVV10": {"on_each_member's_sign": {"agree": 6, "disagree": 0}, "on_each_pair's_order": {"agree": 15, "disagree": 0}, "mean_difference": 2.77, "mean_absolute_difference_as_percent_of_the_mean_size": 22.6, "mean_absolute_difference_in_changes_between_members_as_percent_of_their_mean_size": 33.8}, "HSE06 against r²SCAN+rVV10": {"on_each_member's_sign": {"agree": 6, "disagree": 0}, "on_each_pair's_order": {"agree": 15, "disagree": 0}, "mean_difference": 0.267, "mean_absolute_difference_as_percent_of_the_mean_size": 3.0, "mean_absolute_difference_in_changes_between_members_as_percent_of_their_mean_size": 4.6}}}, {"quantity": "the wurtzite phase's C33, in GPa", "methods_and_checks": [{"for": ["AlN", "Al0.75Sc0.25N", "Al0.67Sc0.33N", "Al0.83Sc0.17N"], "about": "DFT, for one domain at 0 K, from structures that the learned potential PET-MAD proposed. Each functional has its own relaxations. Against measurements, the stiffness of stress-free cells in r²SCAN+rVV10 had errors of −16 to +14% (19 values) in AlN and its alloys."}, {"for": ["GaN", "Ga0.75Sc0.25N"], "about": "DFT, for one domain at 0 K, from structures that the learned potential PET-MAD proposed. Each functional has its own relaxations. Against measurements, the stiffness of stress-free cells in r²SCAN+rVV10 had errors of −2 to +5% (5 values) in GaN."}], "members": [{"member": "AlN", "r²SCAN+rVV10": 341.0, "r²SCAN": 342.0, "PBEsol": 313.0, "LDA": 327.0, "HSE06": 339.0}, {"member": "GaN", "note": "Its own record lists a doubt. In PBEsol and LDA the wurtzite phase's gap is under 0.6 eV, where a functional's error in the gap can weigh heavily on the responses.", "r²SCAN+rVV10": 364.0, "r²SCAN": 360.0, "PBEsol": 343.0, "LDA": 367.0, "HSE06": 362.0}, {"member": "Al0.75Sc0.25N", "r²SCAN+rVV10": 209.0, "r²SCAN": 211.0, "PBEsol": 184.0, "LDA": 188.0, "HSE06": 207.0}, {"member": "Al0.67Sc0.33N", "r²SCAN+rVV10": 181.0, "r²SCAN": 186.0, "PBEsol": 156.0, "LDA": 155.0, "HSE06": 180.0}, {"member": "Al0.83Sc0.17N", "r²SCAN+rVV10": 248.0, "r²SCAN": 251.0, "PBEsol": 223.0, "LDA": 229.0, "HSE06": 246.0}, {"member": "Ga0.75Sc0.25N", "r²SCAN+rVV10": 254.0, "r²SCAN": 253.0, "PBEsol": 240.0, "LDA": 253.0, "HSE06": 256.0}], "agreement": {"margin": 1.5, "all methods": {"on_each_member's_sign": {"agree": 6, "disagree": 0}, "on_each_pair's_order": {"agree": 15, "disagree": 0}}, "r²SCAN against r²SCAN+rVV10": {"on_each_member's_sign": {"agree": 6, "disagree": 0}, "on_each_pair's_order": {"agree": 15, "disagree": 0}, "mean_difference": 1.0, "mean_absolute_difference_as_percent_of_the_mean_size": 1.0, "mean_absolute_difference_in_changes_between_members_as_percent_of_their_mean_size": 4.4}, "PBEsol against r²SCAN+rVV10": {"on_each_member's_sign": {"agree": 6, "disagree": 0}, "on_each_pair's_order": {"agree": 15, "disagree": 0}, "mean_difference": -23.0, "mean_absolute_difference_as_percent_of_the_mean_size": 8.6, "mean_absolute_difference_in_changes_between_members_as_percent_of_their_mean_size": 6.2}, "LDA against r²SCAN+rVV10": {"on_each_member's_sign": {"agree": 6, "disagree": 0}, "on_each_pair's_order": {"agree": 15, "disagree": 0}, "mean_difference": -13.0, "mean_absolute_difference_as_percent_of_the_mean_size": 5.3, "mean_absolute_difference_in_changes_between_members_as_percent_of_their_mean_size": 15.9}, "HSE06 against r²SCAN+rVV10": {"on_each_member's_sign": {"agree": 6, "disagree": 0}, "on_each_pair's_order": {"agree": 15, "disagree": 0}, "mean_difference": -1.17, "mean_absolute_difference_as_percent_of_the_mean_size": 0.7, "mean_absolute_difference_in_changes_between_members_as_percent_of_their_mean_size": 1.7}}}]}